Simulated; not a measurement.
{"step": "CH3CH2CHC* → CH3CHCHC* + H*", "face": "tetragonal MoSi₂(110)", "about": "Part of a network of reactions for the thermal atomic layer deposition of MoSi2 on itself. The slab was cut from the crystal at rev-vdW-DF2's lattice (a = 3.215, c = 7.867 Å), and is 6.8 Å thick, with its lowest 50% of atoms held and Mo and Si outermost. In rev-vdW-DF2 its surface energy is 8% above that of the lowest face that was tried, (112), at chemical potentials midway between those of the film's equilibria with its two neighbouring solids. In rev-vdW-DF2's tests of this slab with Cl, CO and an adatom, a finer k-mesh than the energies' moved an energy of adsorption by up to 0.005 eV (0.2%), a wider cell (where the site was the same) by 0.007 eV (0.3%), and more held layers by 0.04 eV (2.1%), where the percentages are of those energies' mean size. The film is taken to be this form of the crystal, though it may grow in another, or be amorphous.", "method": "Plane-wave PAW DFT in our DFT code. rev-vdW-DF2 made the structures and vibrations, from starts that learned potentials proposed, and r²SCAN+rVV10, optB88-vdW and RPBE are single points on those structures. optB88-vdW is close kin to rev-vdW-DF2, so their agreement shows little, and RPBE has no dispersion, so it binds large fragments too weakly. A star marks what is adsorbed. Each fragment is alone in its cell on a clean face, where a film that grows is crowded and rough. Energies are electronic, with no zero-point energy unless they say so. The slab is Mo28Si56, with its lowest 42 atoms held, in a cell of 1.25 nm² by 25 Å, with a dipole correction. Its k-mesh is 2×2 shifted for structures and 3×3 for energies, which are extrapolated from a Gaussian smearing of 0.2 eV. Each energy had a search for lower electronic states. rev-vdW-DF2's also tested for a magnet, and the other methods have spin only where it found one. Wavenumbers are with the slab held still, so by the reduced mass the stretch of a bond to one of its atoms is too low, by up to about half where that atom is much the lighter. Reactants and products are each at their lowest found, and apart, from runs that aren't among those timed here. Atoms count as bonded within 1.22 times the sum of their covalent radii plus 0.1 Å, and hollows of different stacking aren't told apart.", "search": "The learned potential PET-MAD began 18 scans and 40 guesses with the bonds half made, and refined the lowest, which it also tried at 24 other places. Another learned potential climbed from 32 copies of the lowest tops. DFT tried 3 of the lowest paths, and a lower one may exist. Moves between sites and conformers are taken to be faster than the step. One calculator jumped between all these structures, which is the likely cause of any warning on its trajectory's energy.", "known_errors": ["Against 15 barriers of small molecules on Ru, Rh, Ir and NiAl, derived from measurements (three are those of functionals that match molecular beams, one of them RPBE), the mean absolute error was 0.41 eV (46% of the mean size) in rev-vdW-DF2, 0.50 (55%) in r²SCAN+rVV10, 0.35 (39%) in optB88-vdW and 0.16 (18%) in RPBE. On average rev-vdW-DF2 put the 7 from the gas 0.56 eV (77%) too low, the 5 splittings on the surface 0.29 eV (31%) too low and the 3 recombinations 0.28 eV (22%) too high. In rev-vdW-DF2, 29 differences between them of over 0.2 eV (0.87 on average) were 58% off, and 86% had the right sign. So rev-vdW-DF2 missed our pass mark (0.2 eV and 25%, with differences under 50% off and 85% right in sign). RPBE met it. Trends between faces are barely tested. No measured case had a halogen, a precursor or a large ligand, or was on Mo or a silicide.", "A random 162 steps were searched again on PET-MAD alone, about three times as hard and from another seed. In rev-vdW-DF2 its top was over 0.1 eV lower (about 14% of a typical barrier) in 24, and that much higher in 11. Only 10 of the lower ones were converged saddles that lead to the products, and those were at most 0.5 eV lower.", "As a test of the program alone, VASP made r²SCAN+rVV10 single points on the same structures for 1099 steps of smaller fragments without spin. Its barriers differed from our DFT code's by a mean 0.004 eV (0.6% of their mean size), and by at most 0.03."], "outcome": "The top is a saddle that was converged on DFT's forces, with a negative curvature along its mode. DFT relaxations from its two sides gave the structures before and after it. Those could stop at 0.05 eV/Å, so either may be a shelf and no true minimum.", "top_above_the_reactants_eV": {"rev-vdW-DF2": 0.61, "r²SCAN+rVV10": 0.57, "optB88-vdW": 0.73, "RPBE": 0.9, "range": "0.33 eV, 47% of their mean size (0.16 eV without RPBE)"}, "reaction_energy_eV": {"rev-vdW-DF2": 0.05, "r²SCAN+rVV10": 0.08, "optB88-vdW": 0.08, "RPBE": 0.28, "range": "0.23 eV, 188% of their mean size (0.03 eV without RPBE)", "signs": "agree"}, "rates": {"about": "By transition-state theory, at kT/h over the highest in free energy of the top and the two sides, with no tunnelling, diffusion or count of equivalent paths. Where two fragments meet, a constant is per site, and is to be multiplied by both coverages. The adsorbate's atoms vibrate harmonically on a rigid slab, with imaginary modes and those under 50 cm⁻¹ raised to that, which understates the entropy of what is loosely bound.", "°C": [200, 300, 400], "forward": {"rev-vdW-DF2_zero_point_change_to_the_top_eV": -0.13, "rev-vdW-DF2_prefactor_over_the_top_at_300_°C_per_s": "2.1e+12", "log10_rate_constant_per_s": {"rev-vdW-DF2": [7.2, 8.1, 8.8], "r²SCAN+rVV10": [7.7, 8.5, 9.1], "optB88-vdW": [6.0, 7.1, 7.9], "RPBE": [4.1, 5.6, 6.6], "range": [3.6, 2.9, 2.5], "range_without_RPBE": [1.7, 1.4, 1.2]}}, "backward": {"rev-vdW-DF2_zero_point_change_to_the_top_eV": 0.02, "rev-vdW-DF2_prefactor_over_the_top_at_300_°C_per_s": "2.0e+12", "log10_rate_constant_per_s": {"rev-vdW-DF2": [6.0, 7.1, 7.9], "r²SCAN+rVV10": [6.9, 7.8, 8.4], "optB88-vdW": [5.2, 6.4, 7.3], "RPBE": [5.4, 6.6, 7.4], "range": [1.7, 1.4, 1.1], "range_without_RPBE": [1.7, 1.4, 1.1]}}}, "in_rev-vdW-DF2": {"apart": {"CH3CH2CHC*": "C to 1 Mo and 2 Si; C to 1 Mo", "CH3CHCHC*": "C to 1 Mo and 2 Si; C to 1 Mo (×2)", "H*": "H to 1 Mo"}, "along_the_path": {"before": {"eV_against_the_top_on_the_structures_mesh": -0.2, "parting_C4–H6_Å": 1.18, "bonded": "C to 2 Mo and 2 Si; C to 1 Mo (×2); H to 1 Mo"}, "top": {"eV_against_the_top_on_the_structures_mesh": 0.0, "parting_C4–H6_Å": 1.59, "bonded": "C to 2 Mo and 2 Si; C to 1 Mo (×2); H to 1 Mo"}, "after": {"eV_against_the_top_on_the_structures_mesh": -0.11, "parting_C4–H6_Å": 2.2, "bonded": "C to 2 Mo and 2 Si; C to 1 Mo (×2); H to 1 Mo and 1 Si"}}, "at_the_top": {"bonds_to_the_slab_Å": {"C1–Si(s)": [1.86, 1.88], "C1–Mo(s)": [2.32, 2.6], "C2–Mo(s)": [2.3], "C4–Mo(s)": [2.46], "H6–Mo(s)": [1.79]}, "own_bonds_Å": {"C1–C2": 1.45, "C2–C4": 1.43, "C4–C7": 1.51}, "bader_charge_e": -1.85, "bader_charges_e": {"C1": -1.6, "C2": -0.11, "C4": -0.09, "C7": 0.04}, "work_function_eV": {"clean": 4.45, "with_it": 4.08}, "d_band_centre_of_the_bonded_atoms_when_clean_eV": -0.11, "largest_move_of_a_slab_atom_Å": 0.35, "wavenumbers_cm-1": "764i 82 133 204 243 297 345 406 502 548 651 705 827 910 980 1047 1095 1140 1197 1269 1361 1396 1432 1445 1661 2934 2964 3000 3012 3016", "structure_Å": "C1 0.00 0.00 0.94; C2 1.01 0.04 1.97; H3 1.37 -0.90 2.41; C4 1.64 1.26 2.40; H5 1.01 2.15 2.44; H6 2.60 1.88 1.29; C7 2.71 1.18 3.47; H8 3.34 0.29 3.34; H9 2.23 1.13 4.46; H10 3.36 2.07 3.46; Si(s) -0.64 1.48 0.02; Si(s) 0.19 -1.55 -0.10; Mo(s) -2.27 -0.77 -0.07; Mo(s) 1.98 0.78 0.01"}}, "run_times": ["a search for a fragment's poses with the learned potential PET-MAD (94 atoms): 524 s on 16 vCPUs (AMD EPYC).", "a search for a step's saddles with the learned potential PET-MAD (94 atoms): 1,002 s on 16 vCPUs (Intel Xeon).", "rev-vdW-DF2 search for a saddle and its ends in our DFT code, with the learned potential PET-MAD choosing the steps (94 atoms): 594 s on 16 vCPUs (AMD EPYC).", "rev-vdW-DF2 relaxation of a slab in our DFT code (84 atoms): 23 s on 16 vCPUs (AMD EPYC).", "rev-vdW-DF2 single point on a slab in our DFT code, with a search for lower electronic states, 3 runs (84 to 94 atoms): 23 to 354 s each on 16 vCPUs (AMD EPYC).", "r²SCAN+rVV10 single point on a slab in our DFT code, with a search for lower electronic states, 2 runs (84 to 94 atoms): 89 to 345 s each on 16 vCPUs (AMD EPYC, Intel Xeon).", "optB88-vdW single point on a slab in our DFT code, with a search for lower electronic states, 2 runs (84 to 94 atoms): 34 to 135 s each on 16 vCPUs (AMD EPYC, Intel Xeon).", "RPBE single point on a slab in our DFT code, with a search for lower electronic states, 2 runs (84 to 94 atoms): 37 to 38 s each on 16 vCPUs (AMD EPYC, Intel Xeon).", "searches for saddles and their ends with a learned potential, and not DFT (94 atoms): 17 s on one shared H100.", "rev-vdW-DF2 force constants of an adsorbate by finite differences in our DFT code, 2 runs (94 atoms): 486 to 671 s each on 16 vCPUs (AMD EPYC, Intel Xeon)."]}